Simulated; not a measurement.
{"formula": "SrNH", "space_group": "Pnma", "property": "Seebeck coefficient against doping and temperature", "of": {"carriers": "electrons"}, "method": {"name": "Boltzmann equation at a constant relaxation time, on HSE06's bands with spin–orbit coupling, as our own script fitted them to its levels and r²SCAN's", "program": "The DFT code and BoltzTraP2 26.3.1", "known_error": "In our only tests with gaps over 1 eV in r²SCAN, on three oxides and TiCoSb, whose gaps reach 2.2 eV, it fell short of all 14 measured coefficients, typically by a third."}, "notes": ["BoltzTraP2 interpolated the bands from 269 k-points that symmetry leaves distinct, and misses further points near the edges by about 2 meV.", "Each mass is that of one parabolic band with as many electrons and the same conductivity or Seebeck coefficient.", "The values without an axis are for grains of all orientations side by side.", "While one sign of carrier conducts, the coefficient depends on how the relaxation time changes with energy, and not on its length. The second set of values has scattering in proportion to the density of states, which in doped crystals missed measurements by more, nearly always falling short, and sometimes had the wrong sign.", "The highest power factor is sought among the dopings of 10¹⁷ to 10²¹ per cm³ that give the coefficient the carriers' own sign, and leave the Fermi level within 0.5 eV of the gap.", "Doping only moves the Fermi level in the static crystal's bands, which is crude at 10²¹ per cm³. Phonon drag and polarons are left out, and whether the crystal can be so doped or so heated isn't calculated.", "The remaining notes are on the crystal's structure and ground state.", "The gap in r²SCAN is typically 20 to 30% too narrow, by our tests."], "caution": "The crystal's structure or ground state is in some doubt; see the notes after the results.", "structure": {"cell": {"a": 7.535, "b": 3.945, "c": 5.6}, "sites": [["Sr", "4c", 0.1472, 0.25, 0.1918], ["N", "4c", 0.1156, 0.25, 0.7371], ["H", "4c", 0.018, 0.25, 0.6084]], "relaxed_in": "r²SCAN", "starting_structure": "a calculated one from the Materials Project"}, "values": {"net_doping_per_cm3": [1e+18, 1e+19, 1e+20, 1e+21], "seebeck_coefficient_microvolt_per_K": {"300 K": [-527, -331, -151, -43], "600 K": [-621, -423, -232, -83], "900 K": [-676, -478, -284, -116]}, "seebeck_coefficient_with_scattering_by_density_of_states_microvolt_per_K": {"300 K": [-466, -273, -112, -26], "600 K": [-567, -370, -185, -54], "900 K": [-623, -426, -234, -80]}, "seebeck_coefficient_by_axis_microvolt_per_K": {"a": {"300 K": [-534, -338, -155, -44], "600 K": [-626, -428, -235, -85], "900 K": [-680, -482, -288, -119]}, "b": {"300 K": [-527, -331, -151, -42], "600 K": [-620, -422, -230, -81], "900 K": [-674, -476, -282, -113]}, "c": {"300 K": [-520, -324, -147, -44], "600 K": [-617, -419, -229, -83], "900 K": [-675, -477, -283, -118]}}, "conductivity_over_relaxation_time_1e18_per_ohm_m_s": {"300 K": [0.047, 0.47, 4.7, 47], "600 K": [0.047, 0.47, 4.7, 47], "900 K": [0.047, 0.47, 4.7, 47]}, "conductivity_over_relaxation_time_by_axis_1e18_per_ohm_m_s": {"a": {"300 K": [0.043, 0.43, 4.5, 47], "600 K": [0.045, 0.45, 4.6, 47], "900 K": [0.046, 0.46, 4.6, 48]}, "b": {"300 K": [0.048, 0.48, 4.8, 48], "600 K": [0.048, 0.48, 4.8, 47], "900 K": [0.048, 0.48, 4.8, 47]}, "c": {"300 K": [0.049, 0.49, 4.7, 46], "600 K": [0.047, 0.47, 4.7, 46], "900 K": [0.047, 0.47, 4.7, 46]}}, "fermi_level_above_the_conduction_band_bottom_eV": {"300 K": [-0.09, -0.03, 0.05, 0.27], "600 K": [-0.24, -0.12, 0.02, 0.27], "900 K": [-0.4, -0.23, -0.04, 0.25]}, "conductivity_mass_in_electron_masses": {"300 K": [0.61, 0.6, 0.6, 0.6], "600 K": [0.6, 0.6, 0.6, 0.6], "900 K": [0.6, 0.6, 0.6, 0.6]}, "seebeck_mass_in_electron_masses": {"300 K": [1.3, 1.3, 1.3, 1.4], "600 K": [1.3, 1.3, 1.4, 1.4], "900 K": [1.4, 1.4, 1.4, 1.4]}, "highest_power_factor_over_relaxation_time_1e10_W_per_m_K2_s": {"300 K": 11, "600 K": 33, "900 K": 64}, "doping_at_that_power_factor_per_cm3": {"300 K": 1e+20, "600 K": 6e+20, "900 K": 1e+21}, "seebeck_coefficient_at_that_power_factor_microvolt_per_K": {"300 K": -125, "600 K": -110, "900 K": -119}, "gap_of_these_bands_eV": 3.17}, "ground_state": {"method": "r²SCAN", "program": "dft", "energy_above_hull_meV_per_atom": 0, "magnetic_order": "none"}, "notes_on_the_results": {"notes": ["The bands are r²SCAN's, corrected by a fit to HSE06's own levels at 62 k-points. Near the edges the fit misses a point that is left out of it by about 2 meV, on average.", "The bands have a gap of 3.17 eV, against a gap of 2.41 eV in r²SCAN with spin–orbit coupling.", "Within 0.3 eV of their bottom, the conduction bands have minima at the zone-boundary point k = (0, 0.5, 0) (one valley, shared by 2 bands), at Γ (one valley, 0.02 eV higher) and at Γ (one valley, 0.20 eV higher). Here k is in the reciprocal axes of the conventional cell. Valleys with a barrier of under 15 meV between them count as one.", "The remaining notes are on the crystal's structure and ground state.", "Learned potentials relaxed some other structures of this formula and put them higher, and DFT didn't calculate them, so one may still be lower."]}, "run_times": {"this_property": ["r²SCAN+SOC single point with band energies, 6 runs (12 atoms, 48 k-points): from 6 s (bands at 8 k-points) to 17 s (bands at 135 k-points) on 16 vCPUs, summing to 60 s.", "Gaussian-process model of a hybrid's correction to the bands, 3 runs: 2 s each on 4 vCPUs (Intel Xeon), summing to 6 s.", "HSE06+SOC single point with band energies, 2 runs (12 atoms, 32 k-points, light settings): 51 s (bands at 20 k-points) and 1.9 min (bands at 28 k-points) on 16 vCPUs.", "BoltzTraP2, band interpolation and Boltzmann transport (12 atoms, 12 bands, 269 irreducible k-points): 6 s on 4 vCPUs (Intel Xeon).", "BoltzTraP2, band interpolation and search for valleys (12 atoms, 12 bands, 269 irreducible k-points): 3 s on 4 vCPUs (Intel Xeon).", "Together these used 62 vCPU-minutes."]}}